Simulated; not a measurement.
{"property": "capture of carriers at a defect's level", "host": "β-Ga₂O₃", "formula": "Ga2O3", "space_group": "C2/m", "defect": "Li on a site of Ga", "symbol": "Li_Ga", "level": "(+1/0)", "lies_on": "site 1 of Ga's 2 kinds (4 O at a mean 1.84 Å in the crystal)", "series": ["Capture at the levels of Li_Ga in β-Ga₂O₃", "Capture at the (+1/0) level of Li_Ga in β-Ga₂O₃, alone and with a neighbouring defect", "Capture at the (+1/0) level of defects on a site of Ga in β-Ga₂O₃", "Capture at the (+1/0) level of Li on a cation's site, in several hosts"], "method": "Every value is calculated by DFT, and not measured, in our plane-wave PAW DFT code. Each is under its method's name: the screened hybrid HSE06; DD-r²SCAN, which is r²SCAN with a share of 1/ε∞ = 0.265 of unscreened exact exchange; the middle-range hybrid HISS; or plain r²SCAN, whose gap is too narrow. The cell has 170 sites, on r²SCAN's lattice, with one mean-value k-point and smooth cutoffs centred on 510 eV (HSE06 and HISS) and 540 eV (DD-r²SCAN and r²SCAN). Each charge's start came from a search of many sites, shapes and spins in r²SCAN and HSE06, on an earlier build. HSE06 relaxed those starts. To find two states that a downhill path joins, one charge's structure is then given the other charge and relaxed. Each method relaxed both states at those spins, and followed each along the line through the minima, with closed shells kept unpolarised. Lower electronic states were searched for at both minima's structures, and not at the other points. The points take a looser SCF tolerance than the default, which moved a test's energy by under 0.2 meV. Where the carrier leaves its orbital on the defect, the difference of the two curves is extended as a straight line. Levels have Kumagai and Oba's correction (Phys. Rev. B 89, 195205), and count from that method's own band edges. The ions beyond the cell are added, as a second vibration that a point charge displaces, to the relaxation energies, Huang–Rhys factors, light, barriers and cross-sections. Cross-sections follow Alkauskas, Yan and Van de Walle (Phys. Rev. B 90, 075202), on each method's anharmonic curves. All take HSE06's electron–phonon coupling with the bands within 26 meV of the edge, uncorrected for the cell's charge, and a point charge's Sommerfeld factor at HSE06's harmonic mean mass. That analysis is by our own code. There is no spin–orbit coupling, dispersion term, vibrational entropy or narrowing of the gap by vibrations.", "lab_check": {"result": "This kind missed most of the marks that were set before it was compared with measurements. Only its levels passed. The figures are HSE06's, mostly for Si, Ge and GaN, and no gate oxide or silicon nitride was checked.", "levels": "Passed in HSE06 and DD-r²SCAN, and missed in the other two. 55 of 57 were found, and missed by 0.13 eV on average (10% of the gap), and by up to 0.67. DD-r²SCAN's missed by 0.13, HISS's by 0.18 and r²SCAN's by 0.28. Differences within a host missed by 0.14 eV, which is 90% of their mean size, though those over 0.2 eV had the right sign in 93% of pairs. The only three in oxides (Ga₂O₃ and ZnO) were all about 0.4 eV too shallow (34 to 71% of their depth). HSE06's gaps of GaN and AlN are 8% too narrow, and the other hybrids' 5 to 16% too wide. Oxides' gaps may be further off.", "relaxation_energies": "Missed. 20 were too large by 0.17 eV on average (53% of the measured mean), as an offset and not a factor, and the other hybrids' were larger still. In GaN about 0.07 eV of that comes from how the measured ones are defined. Changes within a host were good to 28%, and those over 0.1 eV had the right sign in 96% of pairs. Ten phonon energies were 37% too low, largely as they leave out the ions beyond the cell.", "light": "Missed. All 16 energies were too low, by 0.45 eV on average (17%; DD-r²SCAN's missed by 12% and HISS's by 11%) and by up to 1.3 in ZnO, though changes over 0.2 eV within a host all had the right sign. Ten widths in GaN were within 11% on average, but their order was unreliable.", "cross_sections": "Missed badly. 30 of 44 got a value. The 16 that release under three times their relaxation energy were off by a median factor of 10, and by up to 10⁵. The other 14 were off by a median factor of about 6,000, and by up to 10¹⁰ or more, nearly all too low, as were all 7 at attractive centres.", "barriers": "Missed. The cross-sections' own had a value for only 11, which missed by 0.02 eV on average, or as much as their size. Of the 16 classical barriers on the curves, 8 were under 0.1 eV, and the rest were 0.12 to 2.3 eV. So a high barrier or a small cross-section here doesn't show that the real capture is slow."}, "known_error": "A random sample, of 69 levels of 25 defects, was repeated in HSE06 in a cell about twice as large, at one k-point. In gaps over 2 eV the levels moved by 0.3% of the gap on average, the relaxation energies by 1.5% of their mean and the barriers by 5% of theirs. In narrower gaps those were 1.3%, 7% and 27%, the last mostly in a few cases. Cross-sections typically moved under twofold, but at worst by over 10⁵ (in Ge). By the later, fuller set of those repeats, about one in nine distances between the minima, and one in seven Huang–Rhys factors, moved by 10% or more. Searching 26 crossings in all coordinates changed their barriers by about 20% of their mean, and lowered 5 by over 0.1 eV. In a small cell, VASP's HSE06 repeated 172 sums of the two relaxation energies to 0.3% of their mean in the wider gaps, and to 0.5% in the narrower. In one more it ended in another electronic state, and was 55% higher. A barrier that rests on an extended curve is rough. Searching 61 defects again, with three times the random moves, found a lower state at 7 of their 183 stable charges (4%).", "definitions": "Q is the mass-weighted distance along the straight line from the higher charge's minimum (x = 0) to the lower's (x = 1). A charge's relaxation energy is its energy at the other's structure above its own minimum. Its phonon energy is from the cell's curvature along Q about that minimum, and its Huang–Rhys factor counts the phonons in its relaxation. A barrier on the curves is the least classical energy at which the two states meet, with the carrier at its band's edge. Tunnelling or a crossing off the line can make a real activation energy far lower, and a repulsive centre's field adds to it. Marcus's is (released − λ)²/4λ, for the mean relaxation energy λ, where the two are within twofold. A capture is inverted if it releases more than the final charge's relaxation energy. Light's energies are vertical ones, between the level and that band's edge. They're given where they lie in the gap and both charges keep the carrier on the defect, and don't show that it glows. A width is at half height, for a Gaussian. It takes one vibration along the line for all those in the cell, and so is narrower than they would give wherever soft and stiff ones both take part. A cross-section is for direct capture by many phonons alone, into one final structure, and is the coefficient over √(3kT/m), with the density-of-states mass. It leaves out capture through excited or hydrogen-like states, other vibrations, Auger capture and light, so a real one can be far larger. The carrier is taken to be in its band, though many oxides trap holes by themselves. A host's atom between the sites, with an empty site beside it, has sometimes just swung aside by about 1 Å, with its bonds whole. A small v is a vacancy.", "notes_with_values_in_HSE06_unless_they_name_another_method": ["In this host HSE06 traps a hole with no defect, about 0.24 eV from its band's edge. So a defect binds one only by as much as its level is deeper than that.", "Some of these results are doubtful; see the notes after them."], "band_gap_eV": {"HSE06": 4.21, "DD-r²SCAN": 5.54, "HISS": 5.39, "r²SCAN": 3.02}, "level_above_valence_band_eV": {"HSE06": 1.1, "DD-r²SCAN": 1.93, "HISS": 1.77, "r²SCAN": 0.25}, "distance_between_the_minima_u½Å": {"HSE06": 2.36, "DD-r²SCAN": 2.43, "HISS": 2.5, "r²SCAN": 1.95}, "longest_move_of_an_atom_Å": {"HSE06": 0.17, "DD-r²SCAN": 0.17, "HISS": 0.18, "r²SCAN": 0.13}, "part_of_each_relaxation_energy_from_ions_beyond_the_cell_eV": 0.3, "states": [{"charge": 1, "net_spin_μB": 3, "structure_in_HSE06": "One Li lies on a 4-fold site of Ga, with 4 O at 1.81 to 1.93 Å.", "relaxation_is_a_rough_one_from_an_extended_curve_in": "r²SCAN", "relaxation_energy_eV": {"HSE06": 1.16, "DD-r²SCAN": 1.35, "HISS": 1.43, "r²SCAN": 0.68}, "phonon_energy_meV": {"HSE06": 37, "DD-r²SCAN": 38, "HISS": 38, "r²SCAN": 33}, "Huang_Rhys_factor": {"HSE06": 27.0, "DD-r²SCAN": 32.0, "HISS": 34.0, "r²SCAN": 15.0}}, {"charge": 0, "net_spin_μB": 2, "structure_in_HSE06": "One Li lies on a 4-fold site of Ga, with 4 O at 1.83 to 1.96 Å.", "relaxation_energy_eV": {"HSE06": 1.04, "DD-r²SCAN": 1.32, "HISS": 1.43, "r²SCAN": 0.7}, "phonon_energy_meV": {"HSE06": 40, "DD-r²SCAN": 42, "HISS": 42, "r²SCAN": 33}, "Huang_Rhys_factor": {"HSE06": 22.0, "DD-r²SCAN": 28.0, "HISS": 30.0, "r²SCAN": 16.0}}], "electron_capture": {"reaction": "Li_Ga(+1) + e⁻ → Li_Ga(0)", "centre": "attractive", "energy_released_eV": {"HSE06": 3.11, "DD-r²SCAN": 3.61, "HISS": 3.62, "r²SCAN": 2.77}, "barrier_rests_on_an_extended_curve_in": "DD-r²SCAN and HISS", "barrier_on_the_curves_eV": {"HSE06": "not found, as the level stops moving", "r²SCAN": "not found, as too few points count"}, "Marcus's_barrier_eV": {"HSE06": 0.92, "DD-r²SCAN": 0.97, "HISS": 0.85, "r²SCAN": 1.57}, "emitted_light_eV": {"HSE06": 2.07, "DD-r²SCAN": 2.29, "HISS": 2.2, "r²SCAN": 2.07}, "its_width_at_0_K_eV": {"HSE06": 0.43, "DD-r²SCAN": 0.52, "HISS": 0.57, "r²SCAN": 0.43}, "absorbed_light_that_frees_the_carrier_eV": {"DD-r²SCAN": 4.97, "HISS": 5.05}, "doubts_on_the_cross_section": "An attractive centre often captures much faster through its hydrogen-like states.", "direct_multiphonon_cross_section_at_300_K_cm²": {"DD-r²SCAN": "under 1e-24", "HISS": "under 1e-24"}, "in_HSE06": {"coupling_eV_per_u½Å": 0.0012, "coupling_taken_at": "Li_Ga(0)", "Sommerfeld_factor_at_300_K": 7.7}}, "hole_capture": {"reaction": "Li_Ga(0) + h⁺ → Li_Ga(+1)", "centre": "neutral", "energy_released_eV": {"HSE06": 1.1, "DD-r²SCAN": 1.93, "HISS": 1.77, "r²SCAN": 0.25}, "barrier_rests_on_an_extended_curve_in": "DD-r²SCAN, HISS and r²SCAN", "barrier_on_the_curves_eV": {"HSE06": 0.0, "DD-r²SCAN": 0.07, "HISS": 0.02, "r²SCAN": 0.07}, "Marcus's_barrier_eV": {"HSE06": 0.0, "DD-r²SCAN": 0.06, "HISS": 0.02, "r²SCAN": 0.07}, "emitted_light_eV": {"DD-r²SCAN": 0.57, "HISS": 0.34}, "absorbed_light_that_frees_the_carrier_eV": {"HSE06": 2.14, "DD-r²SCAN": 3.25, "HISS": 3.19, "r²SCAN": 0.95}, "direct_multiphonon_cross_section_at_300_K_cm²": {"HSE06": 7.5e-16, "DD-r²SCAN": 1.4e-16, "HISS": 4.4e-16, "r²SCAN": 4.4e-17}, "its_range_among_the_hybrids_in_decades": 0.7, "in_HSE06": {"coupling_eV_per_u½Å": 0.0056, "coupling_taken_at": "Li_Ga(+1)", "Sommerfeld_factor_at_300_K": 1.0, "coefficient_at_300_K_cm³_per_s": 4.5e-09, "cross_section_cm²": {"150 K": 1.2e-15, "450 K": 5.4e-16}, "its_activation_energy_near_300_K_eV": -0.02}}, "agreement_between_methods": {"the_level_lies": {"in the gap's lower half": "HSE06, DD-r²SCAN, HISS and r²SCAN"}, "the_lower_barrier_on_the_curves_is": {"the hole's": "DD-r²SCAN and HISS"}, "the_electron's_capture_is": {"inverted": "HSE06, DD-r²SCAN, HISS and r²SCAN"}, "the_hole's_capture_is": {"not inverted": "HSE06 and r²SCAN", "inverted": "DD-r²SCAN and HISS"}, "range_of_λ_among_the_hybrids_as_percent_of_its_mean": 25}, "atoms_in_HSE06": {"orbital_that_takes_the_carrier": "By Löwdin's projections at x = 0.5 and one k-point, which can make like atoms differ, it has 73% on O4 (mostly p), and 2% on the half of the atoms that is furthest from the defect.", "bonds_and_near_distances_that_change_most_Å_from_+1_to_0": ["Ga2–O4 2.028 → 1.857", "O4–Ga1 2.026 → 1.857", "O7–Ga2 2.003 → 2.152", "O6–Ga1 1.993 → 2.134", "O4–Li1 1.931 → 1.829", "Ga3–O5 2.138 → 2.051"], "columns": "atom | place at x = 0, in Å from the defect's middle | move to x = 1, in Å | moments at x = 0 and 1, in μB | Bader charges likewise", "nearest_atoms": ["Li1 | 0.00 0.00 0.00 | 0.06 0.00 0.15 | 0.02 0.01 | 0.89 0.89", "O1 | 1.32 0.00 -1.24 | 0.00 0.00 0.02 | 0.00 0.00 | -1.37 -1.37", "O2 | -1.11 -1.54 -0.25 | 0.01 0.01 0.01 | 0.77 0.78 | -0.83 -0.82", "O3 | -1.11 1.54 -0.25 | 0.01 -0.01 0.01 | 0.77 0.78 | -0.83 -0.82", "O4 | 0.23 0.00 1.92 | 0.10 0.00 0.05 | 0.87 0.03 | -0.78 -1.37", "Ga1 | -0.02 -1.57 3.17 | 0.03 0.10 -0.12 | 0.01 0.00 | 2.05 2.04", "Ga2 | -0.02 1.57 3.18 | 0.04 -0.10 -0.12 | 0.01 0.00 | 2.05 2.04", "Ga3 | 1.71 -3.05 5.20 | -0.01 0.02 -0.02 | 0.00 0.00 | 2.05 2.05"]}, "curves_in_HSE06": {"columns": "x | Q in u½Å | the cell's energy in eV above its own minimum, of Li_Ga(+1) | of Li_Ga(0). Brackets mark a point that the curve leaves out, as one charge's electrons are changing their state there or before it, and a dash one that wasn't obtained.", "points": ["-1.74 | -4.11 | 2.599 | –", "-1.27 | -3.00 | 1.398 | (2.703)", "-0.83 | -1.95 | 0.596 | (1.741)", "-0.39 | -0.93 | 0.137 | 1.122", "0.00 | 0.00 | 0.000 | 0.741", "0.25 | 0.59 | 0.056 | 0.489", "0.50 | 1.18 | 0.224 | 0.241", "0.75 | 1.77 | 0.502 | 0.064", "1.00 | 2.36 | 0.865 | 0.000", "1.37 | 3.24 | (1.351) | 0.162", "1.71 | 4.05 | – | 0.619", "2.05 | 4.85 | – | 1.419", "2.40 | 5.65 | – | 2.622"]}, "repeats": {"HSE06_in_80_sites_at_one_k_point": {"level_above_valence_band_eV": 1.09, "distance_u½Å": 2.27, "relaxation_energies_eV": [1.19, 1.07], "barriers_eV": {"electron": "not found, as the level stops moving", "hole": 0.0}, "sum_of_that_cell's_own_two_relaxation_energies_at_those_structures_eV": {"HSE06 in our DFT code": 1.498, "HSE06 in VASP 6.6.1, at 600 eV": 1.485, "the RPA on HSE06's orbitals, in our DFT code, for which one k-point is rough, above all in a narrow gap": 1.167}}, "HSE06_in_340_sites_at_one_k_point": {"level_above_valence_band_eV": 1.11, "distance_u½Å": 2.39, "relaxation_energies_eV": [1.15, 1.04], "barriers_eV": {"electron": "not found, as too few points count", "hole": 0.0}, "cross_sections_at_300_K_cm²": {"hole": 9.1e-16}}}, "host_crystal": {"primitive_cell_Å": ["0.0000 3.0398 0.0000", "-1.3888 0.0000 5.6410", "6.1283 -1.5199 0.0022"], "supercell_matrix": [[-2, -2, -1], [-4, 1, 0], [1, -1, -2]], "nearest_image_Å": 12.6, "means_over_directions_in_r²SCAN": {"optical_permittivity": 3.78, "static_permittivity": 11.0, "mean_longitudinal_optical_phonon_meV": 80}, "masses_of_one_band_and_valley_in_HSE06": {"electron": {"density_of_states": 0.27, "harmonic_mean": 0.27}, "hole": {"density_of_states": 3.7, "harmonic_mean": 3.6}}}, "notes_on_the_results": {"notes_with_values_in_HSE06_unless_they_name_another_method": ["In the search for starts Li_Ga(+1) had another spin within 0.1 eV, so its spin is undecided.", "This Li_Ga(0) lies 0.04 eV above the lowest that was found at that charge. The level between the two charges' lowest states is at 1.06 eV from the valence band's edge.", "In HSE06 the level stops moving along the line before it reaches the conduction band. An excited state, which an extended curve may follow, or other motions could still take it there, so this doesn't show that electrons are captured slowly.", "In HSE06 the carrier moves to other atoms on the way to the conduction band, and the curves follow it. Its first orbital might still reach the band.", "In r²SCAN the carrier moves to other atoms on the way to the conduction band, and the curves follow it. Its first orbital might give a lower barrier."]}, "run_times": ["HSE06 relaxation and search for lower electronic states in our DFT code, 3 runs (170 atoms): 30 to 34 s each on one H200.", "HSE06 in our DFT code: both charges' relaxations, the points of both curves, and the searches for lower electronic states, 2 runs (80 to 170 atoms): 127 to 237 s each on one H200.", "HSE06 relaxation of the perfect supercell, and band edges in the primitive cell, in our DFT code, 3 runs (80 to 340 atoms): 13 to 27 s each on one H200.", "HSE06 electron–phonon couplings with the band edges in our DFT code, 2 runs (170 to 340 atoms): 191 to 1,092 s each on one H200.", "DD-r²SCAN in our DFT code: both charges' relaxations, the points of both curves, and the searches for lower electronic states (170 atoms): 319 s on one H200.", "DD-r²SCAN relaxation of the perfect supercell, and band edges in the primitive cell, in our DFT code (170 atoms): 17 s on one H200.", "HISS in our DFT code: both charges' relaxations, the points of both curves, and the searches for lower electronic states (170 atoms): 345 s on one H200.", "HISS relaxation of the perfect supercell, and band edges in the primitive cell, in our DFT code (170 atoms): 51 s on one H200.", "r²SCAN in our DFT code: both charges' relaxations, the points of both curves, and the searches for lower electronic states (170 atoms): 893 s on 32 vCPUs (AMD EPYC).", "r²SCAN relaxation of the perfect supercell, and band edges in the primitive cell, in our DFT code (170 atoms): 20 s on 32 vCPUs (AMD EPYC).", "HSE06 in our DFT code: both charges' relaxations, the points of both curves, and the searches for lower electronic states (340 atoms): 809 s on one H100.", "HSE06 search for the two states' crossing in all coordinates, in our DFT code (170 atoms): 103 s on one H200.", "two points in the RPA on HSE06's orbitals in our DFT code, in the small cell, 2 runs (80 atoms): 181 to 191 s each on one H200."]}